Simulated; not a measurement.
{"formula": "KBaUCl6", "space_group": "P-31c", "property": "Bader charges", "method": {"name": "r²SCAN+U (U = 1 eV on uranium), with Bader's analysis of the density", "program": "our DFT code", "known_error": "In our tests on over 100 crystals, our DFT code's and VASP's mean charges of an element differed by 0.01 e in the median, and by about 0.3 e at most, in perchlorates, where our DFT code's match a calculation with all the electrons."}, "notes": ["A Bader charge is not an oxidation state: in a salt it's usually smaller, and in an alloy it also counts how the atoms share the space.", "Our own script averages the atoms' charges, and gives any maximum of the density on a bond between two like atoms of a non-metal or metalloid to those atoms.", "The values leave out spin–orbit coupling.", "The remaining notes are on the crystal's structure and ground state.", "The ground state's moments on uranium are the spins alone, without the orbital moments that spin–orbit coupling brings. The real moments on uranium, and their order, may be quite different, or they may vanish.", "In our tests on UO₂, CeO₂ and CeF₃, the gap in r²SCAN+U was about 1 to 3 eV too narrow (against the measured gaps in Chen and Kaltsoyannis, J. Phys. Chem. C 126, 11426, 2022; Lukens et al., Chemical Science, 2023; and Itoh et al., Journal of Luminescence, 2009).", "With spin–orbit coupling a gap in r²SCAN+U is usually too narrow, so it needn't be nearer the real one than the gap without.", "r²SCAN+U can choose the wrong magnetic order, or give one to a crystal that really has none."], "caution": "The crystal's structure or ground state is in some doubt; see the notes after the results.", "values": {"mean_charges_e": {"K": 0.89, "Ba": 1.63, "U": 2.14, "Cl": -0.78}, "mean_basin_volumes_Å3": {"K": 22.9, "Ba": 28.4, "U": 21.9, "Cl": 38.5}}, "structure": {"cell": {"a": 7.757, "c": 12.423}, "sites": [["K", "2b", 0, 0, 0], ["Ba", "2c", "1/3", "2/3", 0.25], ["U", "2d", "2/3", "1/3", 0.25], ["Cl", "12i", 0.0294, 0.3699, 0.6283]], "relaxed_in": "r²SCAN+U (U = 1 eV on uranium)", "starting_structure": "a calculated one from the Alexandria database"}, "ground_state": {"method": "r²SCAN+U", "program": "our DFT code", "energy_above_hull_meV_per_atom": 79, "magnetic_order": "ferromagnetic", "kind_of_order_is_decided_in_this_method": false}, "notes_on_the_results": {"notes": ["The basins leave out 6% of the cell, where the density is under 0.001 electrons per bohr³.", "The remaining notes are on the crystal's structure and ground state.", "The magnetic order is undecided, since the lowest states are too close to rank with confidence. The spins lie 7.7 Å or more apart and hardly couple, so they would be paramagnetic at all but the lowest temperatures.", "The gap depends on the order: in r²SCAN+U and on the same k-points, another state, with opposed spins and no net moment, has a gap that is 0.05 eV wider."]}, "run_times": {"this_property": ["Our DFT code, r²SCAN+U single point with Bader charges (18 atoms, 75 k-points, spin-polarised): 21 s on 16 vCPUs (AMD EPYC)."]}}